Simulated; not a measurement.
{"material": "amorphous SiO₂/largely crystalline HfO₂ with an oxide layer of 75% B and 25% La", "family": "dipole layers between amorphous silica and largely crystalline hafnia", "design": {"dopant": "B", "codopant": "La", "share": 25}, "added_cations_1e14_per_cm2": {"B": 5.44, "La": 1.81}, "method": "Learned potentials made this structure. NEP89 quenched the two films, and PET-MAD relaxed them, and then, with every mass set to 25 u, melted the middle of the stack at 5000 K, held it at 3200 K for 4.5 ps, cooled it to 1400 K in 9 ps and then to 100 K, and relaxed it. r²SCAN at 500 eV (PAW, Γ point, dipole correction) then relaxed it for up to 12 steps, towards 0.12 eV/Å. Atoms tagged 0 stayed where the potentials put them, and those tagged 2 moved as one body. The undoped stacks' and crystalline oxides' values were calculated beforehand in the DFT code, with the same PAW files. A threshold shift is the vacuum step of a blank, which is the same stack with a layer of HfO₂, less this stack's.", "check_against_measurements": "This method missed its check: for six elements, differences between mean shifts were 0.32 V off, where 0.25 was allowed and predicting no change gives 0.44. That supports a large change's direction, and not its size. The other quantities are unchecked.", "limits": "There is no silicon channel, gate metal or fixed charge, and the layer was put at the interface by hand. The potentials have no explicit long-range electrostatics. PET-MAD's energies favour large dipoles more than r²SCAN's do, so it probably exaggerates differences between layers. The slab's free faces can set its gap. The melt's height is fixed by an assumed volume for each oxide, which the added thickness mostly repeats.", "note": "This is one small glass. Its step scatters from glass to glass by 0.6 to 1.2 V, depending on the layer, so only the mean of many is a prediction. A state's shares are as the DFT code divides it among the atoms, and another division would give other shares.", "zero_of_the_shifts": "The blank only adds HfO₂ to HfO₂, which should shift nothing, yet its vacuum step lies 0.26 ± 0.05 V from that of the stack with no layer, for an unknown cause. So the zero of these shifts is unsure by about that much, and those from the blank were mostly more negative than the measured ones.", "threshold_shift_of_all_cells_V": {"mean": -0.348, "standard_error": 0.078, "cells": 126, "mean_from_the_stack_with_no_layer": -0.085}, "r2SCAN": {"vacuum_step_hafnia_less_silica_eV": 0.539, "slab_gap_eV": 4.115, "highest_filled_state_shares": {"Si": 0.0, "O": 0.95, "Hf": 0.05, "B": 0.0, "La": 0.0}, "lowest_empty_state_shares": {"Si": 0.0, "O": 0.05, "Hf": 0.01, "B": 0.02, "La": 0.92}, "threshold_shift_V": -0.935, "largest_force_left_eV_per_angstrom": 0.1, "dopants": {"B": {"effective_coordination_number": 3.13, "oxygen_bond_angstrom": 1.38, "share_of_its_oxygens_on_Si": 0.29, "share_of_its_oxygens_on_Hf": 0.71}, "La": {"effective_coordination_number": 5.75, "oxygen_bond_angstrom": 2.476, "share_of_its_oxygens_on_Si": 0.4, "share_of_its_oxygens_on_Hf": 0.9}}, "Si_O_Si_bridges": 40, "oxygens_on_one_Si": 16, "O_O_bonds": 0}, "structure_from_the_learned_potentials": {"cell_angstrom": [10.5, 10.5, 30.0], "elements": "Si O O Si Si Si Si O O Si Si O Si O O O O O O Si O O Si O O O O Si O Si O Si O O O O O O Si O O O Si O Si O Si Si O Si O Si Si O O Si O O O O O O O Si O Si O O O O O O O O O O Hf O O O O O O Hf Hf O Hf Hf Hf Hf O Hf O O Hf Hf Hf O O O O O O Hf Hf O O O O O O O Hf O O Hf O O O O O Hf O Hf O O O O O O O Hf O Hf O Hf Hf O O O Hf O Hf Hf O B O B O O O O La O B O B B La O O O B O", "tags": "11100111110010101000110110011010100010101011100001110010100110110111010111121121121111111211121121112122112111212211122121112212122112112111221111111111111111111111", "positions_angstrom": [[1.15, 0.513, 13.354], [3.447, 3.67, 11.028], [4.022, 9.208, 9.701], [3.596, 3.694, 6.738], [5.059, 10.08, 8.558], [8.149, 4.479, 12.005], [0.091, 10.295, 17.625], [7.707, 7.785, 14.378], [9.619, 8.43, 15.447], [2.965, 8.088, 10.457], [6.963, 6.134, 8.326], [6.933, 4.547, 8.616], [10.464, 9.342, 11.031], [4.485, 0.013, 5.348], [5.38, 5.846, 12.371], [4.47, 0.942, 7.862], [0.395, 1.509, 14.326], [0.477, 1.61, 8.005], [4.698, 9.013, 7.41], [1.615, 8.083, 7.197], [2.841, 5.803, 15.024], [10.447, 5.904, 9.43], [4.222, 6.594, 6.691], [1.068, 5.154, 11.715], [8.141, 3.592, 10.698], [10.227, 4.294, 7.347], [6.672, 10.283, 8.725], [3.156, 2.136, 11.657], [4.238, 1.984, 12.872], [5.058, 1.201, 6.345], [9.476, 4.05, 12.754], [3.952, 9.093, 5.946], [10.117, 10.432, 9.868], [4.401, 7.62, 5.41], [2.312, 8.982, 5.988], [0.42, 6.954, 7.125], [3.761, 7.881, 11.868], [8.428, 6.353, 7.623], [4.183, 2.969, 9.69], [5.656, 6.439, 7.433], [1.461, 8.711, 10.73], [4.059, 3.789, 8.286], [2.809, 4.319, 15.743], [0.934, 4.094, 14.282], [7.19, 3.243, 9.476], [4.502, 2.638, 5.894], [7.608, 0.792, 7.826], [0.862, 3.185, 7.822], [8.03, 2.126, 8.697], [7.737, 7.48, 11.076], [2.18, 10.102, 14.268], [1.334, 5.308, 10.106], [9.959, 5.845, 7.864], [2.048, 3.235, 6.722], [9.124, 8.356, 11.059], [10.395, 0.1, 8.259], [7.068, 7.101, 9.629], [1.39, 3.783, 9.249], [3.802, 5.15, 6.09], [3.562, 1.502, 10.185], [1.811, 1.452, 12.17], [8.996, 0.065, 7.397], [10.311, 6.352, 13.887], [5.157, 7.474, 12.581], [0.916, 9.347, 7.998], [0.27, 4.968, 13.121], [5.759, 2.723, 9.967], [6.476, 8.149, 11.885], [6.688, 1.162, 6.51], [2.516, 6.493, 10.03], [2.917, 7.122, 7.606], [8.118, 6.06, 11.775], [0.908, 8.845, 17.32], [3.914, 0.016, 20.644], [1.373, 0.789, 20.595], [6.785, 0.303, 24.652], [6.9, 3.325, 15.301], [5.866, 9.694, 17.365], [8.715, 6.08, 23.012], [1.202, 0.943, 17.876], [6.721, 6.398, 16.489], [9.979, 4.039, 22.271], [4.006, 2.061, 17.738], [7.957, 2.373, 18.589], [10.247, 2.94, 15.501], [5.387, 1.97, 14.91], [2.744, 1.215, 19.135], [5.187, 6.554, 20.269], [0.179, 2.388, 21.267], [5.312, 5.88, 23.522], [9.153, 7.742, 20.844], [5.676, 2.264, 21.679], [3.956, 5.001, 19.81], [3.625, 9.471, 23.48], [5.302, 9.566, 19.566], [10.361, 5.981, 21.712], [7.651, 7.658, 22.306], [10.04, 5.695, 19.71], [7.622, 0.866, 17.04], [3.38, 9.994, 18.303], [6.697, 4.881, 24.496], [4.062, 4.72, 16.818], [0.417, 7.58, 22.776], [5.545, 9.922, 23.462], [2.477, 8.015, 18.544], [6.355, 8.333, 20.693], [7.459, 2.746, 22.562], [6.376, 6.021, 21.805], [6.859, 4.043, 12.954], [3.712, 7.501, 21.252], [2.037, 2.543, 22.397], [1.827, 6.219, 18.161], [2.789, 0.614, 22.224], [6.11, 7.95, 23.632], [4.54, 7.809, 18.796], [9.773, 7.62, 18.775], [3.985, 2.538, 20.35], [6.43, 0.335, 21.845], [4.671, 4.166, 22.499], [1.038, 8.265, 19.973], [3.558, 6.611, 24.024], [2.939, 4.102, 21.419], [9.592, 9.746, 18.796], [4.648, 6.586, 15.794], [8.594, 9.337, 22.923], [9.938, 0.871, 22.367], [7.933, 10.099, 15.007], [8.95, 2.467, 24.601], [9.571, 3.299, 17.537], [1.886, 5.706, 21.99], [4.505, 1.357, 23.048], [0.55, 4.645, 18.3], [3.294, 3.069, 14.791], [8.227, 0.995, 23.483], [3.401, 8.077, 16.399], [10.311, 9.369, 21.621], [8.351, 4.122, 23.697], [9.214, 2.196, 20.001], [9.796, 0.485, 16.378], [6.731, 0.511, 19.073], [2.508, 7.738, 22.78], [1.504, 9.67, 22.528], [4.927, 3.703, 18.523], [8.786, 6.442, 15.436], [7.823, 7.37, 18.351], [5.871, 4.987, 13.274], [6.609, 3.378, 17.222], [8.472, 0.627, 15.803], [4.926, 7.71, 14.165], [1.527, 3.786, 16.631], [1.406, 3.531, 19.843], [8.389, 1.948, 15.152], [1.388, 7.924, 14.988], [5.57, 4.924, 14.595], [6.767, 0.102, 17.757], [8.636, 4.441, 15.22], [8.407, 8.839, 14.878], [6.941, 6.466, 17.866], [3.974, 0.011, 16.114], [0.137, 9.981, 12.535], [6.207, 5.632, 18.674], [9.928, 6.26, 17.103], [4.309, 2.395, 14.172], [6.457, 3.057, 19.8]]}, "structure_after_r2SCAN": {"cell_angstrom": [10.5, 10.5, 30.0], "elements": "Si O O Si Si Si Si O O Si Si O Si O O O O O O Si O O Si O O O O Si O Si O Si O O O O O O Si O O O Si O Si O Si Si O Si O Si Si O O Si O O O O O O O Si O Si O O O O O O O O O O Hf O O O O O O Hf Hf O Hf Hf Hf Hf O Hf O O Hf Hf Hf O O O O O O Hf Hf O O O O O O O Hf O O Hf O O O O O Hf O Hf O O O O O O O Hf O Hf O Hf Hf O O O Hf O Hf Hf O B O B O O O O La O B O B B La O O O B O", "tags": "11100111110010101000110110011010100010101011100001110010100110110111010111121121121111111211121121112122112111212211122121112212122112112111221111111111111111111111", "positions_angstrom": [[1.236, 0.496, 13.304], [3.473, 3.641, 11.022], [4.046, 9.21, 9.69], [3.596, 3.694, 6.738], [5.059, 10.08, 8.558], [8.243, 4.507, 11.963], [0.261, 10.382, 17.495], [7.89, 7.861, 14.25], [9.731, 8.492, 15.449], [2.993, 8.089, 10.442], [6.963, 6.134, 8.326], [6.933, 4.547, 8.616], [10.498, 9.352, 11.019], [4.485, 0.013, 5.348], [5.452, 5.875, 12.312], [4.47, 0.942, 7.862], [0.578, 1.584, 14.239], [0.477, 1.61, 8.005], [4.698, 9.013, 7.41], [1.615, 8.083, 7.197], [2.999, 5.863, 14.977], [10.461, 5.909, 9.422], [4.222, 6.594, 6.691], [1.142, 5.191, 11.682], [8.253, 3.633, 10.644], [10.227, 4.294, 7.347], [6.672, 10.283, 8.725], [3.232, 2.088, 11.624], [4.305, 1.928, 12.839], [5.058, 1.201, 6.345], [9.569, 4.091, 12.716], [3.952, 9.093, 5.946], [10.144, 10.453, 9.867], [4.401, 7.62, 5.41], [2.312, 8.982, 5.988], [0.42, 6.954, 7.125], [3.8, 7.876, 11.842], [8.428, 6.353, 7.623], [4.237, 2.98, 9.692], [5.656, 6.439, 7.433], [1.49, 8.715, 10.702], [4.059, 3.789, 8.286], [2.993, 4.379, 15.69], [1.048, 4.172, 14.238], [7.236, 3.263, 9.486], [4.502, 2.638, 5.894], [7.608, 0.792, 7.826], [0.862, 3.185, 7.822], [8.03, 2.126, 8.697], [7.779, 7.502, 11.053], [2.271, 10.086, 14.203], [1.359, 5.32, 10.078], [9.959, 5.845, 7.864], [2.048, 3.235, 6.722], [9.163, 8.372, 11.011], [10.395, 0.1, 8.259], [7.078, 7.102, 9.621], [1.39, 3.783, 9.249], [3.802, 5.15, 6.09], [3.668, 1.485, 10.149], [1.896, 1.354, 12.063], [8.996, 0.065, 7.397], [10.407, 6.418, 13.825], [5.217, 7.498, 12.532], [0.916, 9.347, 7.998], [0.352, 5.023, 13.089], [5.81, 2.774, 10.008], [6.521, 8.194, 11.836], [6.688, 1.162, 6.51], [2.546, 6.502, 9.992], [2.917, 7.122, 7.606], [8.187, 6.088, 11.74], [1.109, 8.949, 17.224], [4.092, 0.096, 20.547], [1.544, 0.878, 20.495], [6.945, 0.376, 24.554], [7.056, 3.384, 15.226], [6.014, 9.781, 17.234], [8.875, 6.152, 22.914], [1.377, 1.025, 17.755], [6.864, 6.507, 16.415], [10.139, 4.112, 22.173], [4.168, 2.138, 17.641], [8.12, 2.424, 18.5], [10.396, 2.994, 15.439], [5.525, 2.038, 14.833], [2.902, 1.304, 19.042], [5.335, 6.639, 20.173], [0.341, 2.462, 21.18], [5.472, 5.952, 23.424], [9.306, 7.823, 20.747], [5.83, 2.35, 21.595], [4.131, 5.07, 19.731], [3.785, 9.544, 23.382], [5.485, 9.654, 19.462], [10.52, 6.053, 21.622], [7.811, 7.73, 22.208], [10.237, 5.796, 19.613], [7.788, 0.936, 16.897], [3.541, 10.075, 18.229], [6.857, 4.954, 24.398], [4.244, 4.782, 16.75], [0.577, 7.653, 22.678], [5.705, 9.995, 23.364], [2.657, 8.102, 18.481], [6.503, 8.417, 20.609], [7.619, 2.819, 22.464], [6.518, 6.103, 21.7], [6.936, 4.065, 12.874], [3.821, 7.59, 21.101], [2.197, 2.615, 22.299], [2.008, 6.311, 18.064], [2.949, 0.687, 22.126], [6.27, 8.023, 23.534], [4.735, 7.889, 18.677], [9.928, 7.709, 18.682], [4.147, 2.611, 20.258], [6.59, 0.408, 21.747], [4.831, 4.239, 22.401], [1.173, 8.371, 19.866], [3.718, 6.684, 23.926], [3.093, 4.178, 21.331], [9.733, 9.832, 18.632], [4.794, 6.664, 15.764], [8.754, 9.41, 22.825], [10.098, 0.944, 22.269], [8.131, 10.188, 14.851], [9.11, 2.539, 24.503], [9.744, 3.382, 17.447], [2.046, 5.778, 21.891], [4.665, 1.43, 22.95], [0.723, 4.73, 18.208], [3.452, 3.171, 14.679], [8.387, 1.068, 23.384], [3.544, 8.157, 16.339], [10.47, 9.435, 21.551], [8.511, 4.195, 23.599], [9.384, 2.281, 19.9], [9.974, 0.594, 16.252], [6.924, 0.573, 18.942], [2.668, 7.811, 22.682], [1.664, 9.742, 22.43], [5.104, 3.761, 18.451], [8.883, 6.516, 15.402], [7.982, 7.449, 18.264], [5.976, 5.036, 13.218], [6.778, 3.445, 17.143], [8.643, 0.711, 15.667], [5.04, 7.754, 14.113], [1.718, 3.839, 16.567], [1.574, 3.607, 19.745], [8.554, 2.03, 15.019], [1.505, 7.913, 14.988], [5.74, 5.018, 14.549], [6.932, 0.174, 17.615], [8.76, 4.525, 15.16], [8.572, 8.912, 14.781], [7.09, 6.55, 17.793], [4.072, 0.084, 16.028], [0.178, 9.976, 12.522], [6.37, 5.704, 18.592], [10.112, 6.341, 17.012], [4.444, 2.438, 14.099], [6.632, 3.105, 19.71]]}, "run_times": ["melt and quench of 2 cells with the learned potential PET-MAD, 64 runs (164 atoms): 2,804 to 8,060 s each on 4 vCPUs (AMD EPYC, Intel Xeon).", "r²SCAN relaxation, 128 runs (164 atoms): 140 to 1,223 s each on 16 vCPUs (AMD EPYC, Intel Xeon).", "HSE06 single point, 4 runs (164 atoms): 433 to 554 s each on 16 vCPUs (AMD EPYC)."]}